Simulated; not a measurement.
{"subject": "Diffusion of N in place of O, with one O vacancy, at charge +1, along the (-111) twin boundary of HfO2 (monoclinic)", "series": ["Vacancies, alone or with a guest, diffusing along the (-111) twin boundary of HfO2 (monoclinic), in which the moving element or its charge changes", "Diffusion of N in place of O, with one O vacancy, at charge +1, along grain boundaries of HfO2 (monoclinic), in which the boundary changes"], "method": "Plane-wave PAW r²SCAN, at a cutoff of 540 eV, with no spin–orbit coupling, zero-point energy, tunnelling or entropy. The periodic cell has 360 sites and one defect, 11.9 Å from its images. Its size is fixed, as are the atoms at its second boundary, 17.0 Å away on one side and 14.4 Å on the other side. The perfect crystal's cell has 240 sites, and meshes that are about as dense. A learned potential proposed the defect's forms and the hops between them, some of several atoms at once, within about 4.5 Å of the boundary. An optimiser of ours then relaxed on r²SCAN's forces the forms that might be lowest, and the forms and saddles of the lowest routes, aiming at 0.03 eV/Å, on 2 k-points and with a Gaussian smearing of 0.01 eV. Those runs had no spin. Hops in which atoms pass from site to site in a ring round the cell were left out. Each relaxed hop was traced from end to end, in steps that move no atom by more than about 0.7 Å, so a short one may have no points but its ends and its top. No frequencies were calculated. Each energy is a single point on 2 k-points, with a search for lower electronic states, extrapolated from a smearing of 0.01 eV. In the hybrids that search is the program's lighter one. The other methods are such single points on r²SCAN's deciding structures, on 2 k-points, scaled to their own volume of HfO2: HSE06 (510 eV, lengths × 1), DD-PBE0 (510 eV, lengths × 1.001) and PBEsol (510 eV, lengths × 0.9974). Lengths, charges and moments are r²SCAN's. DD-PBE0 is a dielectric-dependent hybrid, whose share of exact exchange, 0.22, is one over r²SCAN's electronic permittivity of the host. The cell's charge is fixed, on a uniform background, with no correction for its images. Levels are means over the k-points, counted from the perfect crystal's valence edge. One with little share near the defect is the host's. The cell's charge bends the bands, and so shifts them by tenths of an eV or more. A route is a chain of hops that carries N on without end, at least partly along the named direction, and its migration barrier is its highest point over that defect's lowest form. A guest and its vacancy or extra atom travel together, within about half the cell's width, so routes on which they part are left out. Of the host's atoms only O was sent from site to site, so forms and routes with antisites weren't sought, though any that turned up count. They could raise or lower the barrier. Each migration barrier counts from the lowest state in its own cell, so where the boundary binds the mover it can have a higher one than the crystal and still carry more.", "known_errors": "In random cases with a gap, a second search, twice as hard and on another potential, changed the easiest direction's value by 0.14 eV on average (10% of the mean value), and by over 0.1 eV in 2 of 12, and the other direction's by 0.05 eV on average (3% of the mean value), and by over 0.1 eV in 1 of 10. In tests, mostly of metals' grain boundaries, a new search in a cell of about twice the area changed the easiest direction's value by 0.15 eV on average (8% of the mean value), and by over 0.1 eV in 7 of 12, and the other direction's by 0.13 eV on average (6% of the mean value), and by over 0.1 eV in 3 of 11. One ordered boundary or interface at 0 K isn't a real one, which is more disordered and has many routes.", "lab_check": "This sort missed its lab check, of migration barriers in oxides. The mean error of r²SCAN was 2.69 eV for 6 measured activation energies, none in HfO₂ (75% of their size, with all of ours too low). Differences between movers in one oxide were off by 2.33 eV, or 166% of their measured size. A measured one can include the cost of forming the defect, which a migration barrier doesn't.", "clean_boundary": {"method": "r²SCAN", "crystal": "monoclinic", "disorientation_deg": 105.09, "energy_J_m2": 0.937, "excess_volume_A": -0.03, "work_of_separation_J_m2": 1.58, "roomiest_hole_radius_A": 2.1, "roomiest_hole_radius_in_the_bulk_A": 2.03, "repeat_in_coincidence_cells": 1, "found_by": "A search of 1,698 trials on interatomic potentials, ranked by the learned PET-MAD, varied the grains' slide, the boundary's number of atoms and its repeat, at the crystal's composition. r²SCAN relaxed the lowest candidates, and this is the lowest of those that ended soundly, or the simplest that ties with it.", "electron's_potential_in_the_upper_grain_over_the_lower_eV": 0.12}, "gap_of_the_perfect_crystal_eV": {"r²SCAN": 4.59, "HSE06": 5.68, "DD-PBE0": 6.15, "PBEsol": 4.0}, "in_the_perfect_crystal": [{"defect": "N in place of O, with one O vacancy", "searched": {"PET-MAD": {"starts": 105, "forms": 77, "paths": 294}, "r²SCAN": {"forms": 24, "paths": 5, "further_tops_looked_at": 3}}, "forms": [{"form": "A", "N": {"neighbours_A": {"Hf": [2.06, 2.1, 2.25, 2.29]}, "next_atom_beyond_those_A": 2.64, "Voronoi_volume_A3": 13.7, "from_the_nearest_O_site_A": 0.36, "Bader_charge_e": -1.8}, "emptiest_O_site_before_it_was_emptied": {"neighbours_A": {"Hf": [2.04, 2.05, 2.14]}, "next_atom_beyond_those_A": 2.53, "Voronoi_volume_A3": 13.2}, "nearest_atom_to_that_site_now_A": 2.18, "N_to_that_A": 2.18, "levels": {"r²SCAN": {"highest_filled": {"eV": 0.08, "share_near_the_defect": 0.62}, "lowest_empty": {"eV": 4.11, "share_near_the_defect": 0.83}}, "HSE06": {"highest_filled": {"eV": 0.15, "share_near_the_defect": 0.7}, "lowest_empty": {"eV": 5.16, "share_near_the_defect": 0.84}}}, "over_the_lowest_form_eV": {"r²SCAN": 0.0}}, {"form": "B", "N": {"neighbours_A": {"Hf": [2.03, 2.05, 2.06]}, "next_atom_beyond_those_A": 2.56, "Voronoi_volume_A3": 14.5, "from_the_nearest_O_site_A": 0.49, "Bader_charge_e": -1.71}, "emptiest_O_site_before_it_was_emptied": {"neighbours_A": {"Hf": [2.04, 2.05, 2.14]}, "next_atom_beyond_those_A": 2.53, "Voronoi_volume_A3": 13.2}, "nearest_atom_to_that_site_now_A": 2.2, "N_to_that_A": 2.34, "levels": {"r²SCAN": {"highest_filled": {"eV": 0.54, "share_near_the_defect": 0.86}, "lowest_empty": {"eV": 4.06, "share_near_the_defect": 0.83}}}, "over_the_lowest_form_eV": {"r²SCAN": 0.79}}, {"form": "C", "N": {"neighbours_A": {"Hf": [1.98, 2.05, 2.12]}, "next_atom_beyond_those_A": 2.64, "Voronoi_volume_A3": 14.4, "from_the_nearest_O_site_A": 0.2, "Bader_charge_e": -1.68}, "emptiest_O_site_before_it_was_emptied": {"neighbours_A": {"Hf": [2.04, 2.05, 2.14]}, "next_atom_beyond_those_A": 2.53, "Voronoi_volume_A3": 13.2}, "nearest_atom_to_that_site_now_A": 2.15, "N_to_that_A": 2.65, "levels": {"r²SCAN": {"highest_filled": {"eV": 0.78, "share_near_the_defect": 0.91}, "lowest_empty": {"eV": 4.03, "share_near_the_defect": 0.83}}}, "over_the_lowest_form_eV": {"r²SCAN": 0.9}}, {"form": "D", "N": {"neighbours_A": {"Hf": [2.0, 2.02, 2.13]}, "next_atom_beyond_those_A": 2.62, "Voronoi_volume_A3": 14.2, "from_the_nearest_O_site_A": 0.11, "Bader_charge_e": -1.69}, "emptiest_O_site_before_it_was_emptied": {"neighbours_A": {"Hf": [2.04, 2.05, 2.14]}, "next_atom_beyond_those_A": 2.53, "Voronoi_volume_A3": 13.2}, "nearest_atom_to_that_site_now_A": 2.22, "N_to_that_A": 2.69, "levels": {"r²SCAN": {"highest_filled": {"eV": 0.9, "share_near_the_defect": 0.93}, "lowest_empty": {"eV": 3.94, "share_near_the_defect": 0.84}}}, "over_the_lowest_form_eV": {"r²SCAN": 0.99}}], "main_hops": [{"hop": 1, "between_forms": ["B", "D"], "atoms_that_move_A": [["N", 2.24]], "N_at_the_top": {"neighbours_A": {"Hf": [1.99, 2.02]}, "next_atom_beyond_those_A": 2.76, "Voronoi_volume_A3": 15.1, "Bader_charge_e": -1.71}, "levels": {"r²SCAN": {"highest_filled": {"eV": 1.16, "share_near_the_defect": 0.94}, "lowest_empty": {"eV": 4.02, "share_near_the_defect": 0.83}}}, "top_over_its_two_ends_eV": {"r²SCAN": [0.79, 0.58]}, "top_over_the_lowest_form_eV": {"r²SCAN": 1.58}}, {"hop": 2, "between_forms": ["C", "one that isn't listed"], "atoms_that_move_A": [["O", 2.53]], "O_at_the_top": {"neighbours_A": {"Hf": [2.02, 2.21]}, "next_atom_beyond_those_A": 2.65, "Voronoi_volume_A3": 15.3, "Bader_charge_e": -1.38}, "levels": {"r²SCAN": {"highest_filled": {"eV": 0.94, "share_near_the_defect": 0.94}, "lowest_empty": {"eV": 4.15, "share_near_the_defect": 0.82}}}, "top_over_the_lowest_form_eV": {"r²SCAN": 2.04}}, {"hop": 3, "between_forms": ["C", "D"], "atoms_that_move_A": [["O", 2.34]], "O_at_the_top": {"neighbours_A": {"Hf": [1.89, 1.92]}, "next_atom_beyond_those_A": 2.48, "Voronoi_volume_A3": 15.8, "Bader_charge_e": -1.3}, "levels": {"r²SCAN": {"highest_filled": {"eV": 0.93, "share_near_the_defect": 0.93}, "lowest_empty": {"eV": 4.68, "share_near_the_defect": 0.1}}, "HSE06": {"highest_filled": {"eV": 1.1, "share_near_the_defect": 0.94}, "lowest_empty": {"eV": 5.79, "share_near_the_defect": 0.1}}}, "top_over_its_two_ends_eV": {"r²SCAN": [1.22, 1.13]}, "top_over_the_lowest_form_eV": {"r²SCAN": 2.12}}], "lowest_route_in_any_direction": {"hops_in_a_repeat": 10, "repeat_A": 5.29, "highest_hop": 3, "migration_barrier_eV": {"r²SCAN": 2.12, "HSE06": 2.11, "DD-PBE0": 2.09, "PBEsol": 2.06}}}], "at_the_boundary": [{"defect": "N in place of O, with one O vacancy", "searched": {"PET-MAD": {"starts": 292, "forms": 290, "paths": 240}, "r²SCAN": {"forms": 37, "paths": 22, "further_tops_looked_at": 3}}, "forms": [{"form": "A", "N": {"height_A": 1.64, "neighbours_A": {"Hf": [2.07, 2.09, 2.24, 2.29], "O": [2.57, 2.63, 2.69, 2.69]}, "next_atom_beyond_those_A": 3.09, "Voronoi_volume_A3": 13.8, "from_the_nearest_O_site_A": 0.4, "Bader_charge_e": -1.8}, "emptiest_O_site_before_it_was_emptied": {"height_A": 1.21, "neighbours_A": {"Hf": [2.08, 2.08, 2.18]}, "next_atom_beyond_those_A": 2.47, "Voronoi_volume_A3": 13.2}, "nearest_atom_to_that_site_now_A": 2.12, "N_to_that_A": 2.12, "levels": {"r²SCAN": {"highest_filled": {"eV": 0.15, "share_near_the_defect": 0.0}, "lowest_empty": {"eV": 4.45, "share_near_the_defect": 0.27}}, "HSE06": {"highest_filled": {"eV": 0.15, "share_near_the_defect": 0.0}, "lowest_empty": {"eV": 5.52, "share_near_the_defect": 0.31}}}, "over_the_lowest_form_eV": {"r²SCAN": 0.0}}, {"form": "B", "N": {"height_A": 1.37, "neighbours_A": {"Hf": [2.1, 2.18, 2.23, 2.24]}, "next_atom_beyond_those_A": 2.62, "Voronoi_volume_A3": 13.5, "from_the_nearest_O_site_A": 0.33, "Bader_charge_e": -1.8}, "emptiest_O_site_before_it_was_emptied": {"height_A": 0.19, "neighbours_A": {"Hf": [1.99, 2.05, 2.12]}, "next_atom_beyond_those_A": 2.4, "Voronoi_volume_A3": 11.9}, "nearest_atom_to_that_site_now_A": 2.08, "N_to_that_A": 2.08, "levels": {"r²SCAN": {"highest_filled": {"eV": 0.11, "share_near_the_defect": 0.0}, "lowest_empty": {"eV": 4.24, "share_near_the_defect": 0.7}}, "HSE06": {"highest_filled": {"eV": 0.14, "share_near_the_defect": 0.75}, "lowest_empty": {"eV": 5.3, "share_near_the_defect": 0.72}}}, "over_the_lowest_form_eV": {"r²SCAN": 0.04}}, {"form": "C", "N": {"height_A": 0.39, "neighbours_A": {"Hf": [2.06, 2.08, 2.21, 2.29]}, "next_atom_beyond_those_A": 2.57, "Voronoi_volume_A3": 12.9, "from_the_nearest_O_site_A": 0.22, "Bader_charge_e": -1.79}, "emptiest_O_site_before_it_was_emptied": {"height_A": 1.21, "neighbours_A": {"Hf": [2.08, 2.08, 2.18]}, "next_atom_beyond_those_A": 2.47, "Voronoi_volume_A3": 13.2}, "nearest_atom_to_that_site_now_A": 2.05, "N_to_that_A": 2.25, "levels": {"r²SCAN": {"highest_filled": {"eV": 0.14, "share_near_the_defect": 0.76}, "lowest_empty": {"eV": 4.43, "share_near_the_defect": 0.43}}}, "over_the_lowest_form_eV": {"r²SCAN": 0.17}}, {"form": "D", "N": {"height_A": 0.47, "neighbours_A": {"Hf": [2.13, 2.13, 2.29, 2.29]}, "next_atom_beyond_those_A": 2.64, "Voronoi_volume_A3": 14.5, "from_the_nearest_O_site_A": 0.33, "Bader_charge_e": -1.84}, "emptiest_O_site_before_it_was_emptied": {"height_A": 2.77, "neighbours_A": {"Hf": [2.05, 2.08, 2.18]}, "next_atom_beyond_those_A": 2.51, "Voronoi_volume_A3": 13.5}, "nearest_atom_to_that_site_now_A": 2.07, "N_to_that_A": 2.68, "host_atoms_well_off_their_sites": 1, "levels": {"r²SCAN": {"highest_filled": {"eV": 0.13, "share_near_the_defect": 0.32}, "lowest_empty": {"eV": 4.21, "share_near_the_defect": 0.76}}}, "over_the_lowest_form_eV": {"r²SCAN": 0.98}}, {"form": "E", "N": {"height_A": 0.91, "neighbours_A": {"Hf": [2.03, 2.03, 2.15]}, "next_atom_beyond_those_A": 2.7, "Voronoi_volume_A3": 14.3, "from_the_nearest_O_site_A": 0.44, "Bader_charge_e": -1.74}, "emptiest_O_site_before_it_was_emptied": {"height_A": 0.35, "neighbours_A": {"Hf": [2.13, 2.16, 2.18, 2.22]}, "next_atom_beyond_those_A": 2.46, "Voronoi_volume_A3": 11.6}, "nearest_atom_to_that_site_now_A": 2.1, "N_to_that_A": 2.1, "levels": {"r²SCAN": {"highest_filled": {"eV": 0.74, "share_near_the_defect": 0.88}, "lowest_empty": {"eV": 4.1, "share_near_the_defect": 0.74}}}, "over_the_lowest_form_eV": {"r²SCAN": 1.43}}, {"form": "F", "N": {"height_A": 0.36, "neighbours_A": {"Hf": [2.07, 2.13, 2.15, 2.18]}, "next_atom_beyond_those_A": 2.56, "Voronoi_volume_A3": 12.1, "from_the_nearest_O_site_A": 0.11, "Bader_charge_e": -1.76}, "emptiest_O_site_before_it_was_emptied": {"height_A": 4.37, "neighbours_A": {"Hf": [2.05, 2.05, 2.15]}, "next_atom_beyond_those_A": 2.54, "Voronoi_volume_A3": 12.9}, "nearest_atom_to_that_site_now_A": 2.21, "N_to_that_A": 4.44, "levels": {"r²SCAN": {"highest_filled": {"eV": 0.36, "share_near_the_defect": 0.77}, "lowest_empty": {"eV": 3.8, "share_near_the_defect": 0.82}}}, "over_the_lowest_form_eV": {"r²SCAN": 1.49}}], "main_hops": [{"hop": 1, "between_forms": ["C", "E"], "atoms_that_move_A": [["N", 1.88]], "N_at_the_top": {"height_A": 0.59, "neighbours_A": {"Hf": [1.98, 1.99]}, "next_atom_beyond_those_A": 2.7, "Voronoi_volume_A3": 14.7, "Bader_charge_e": -1.74}, "levels": {"r²SCAN": {"highest_filled": {"eV": 0.83, "share_near_the_defect": 0.89}, "lowest_empty": {"eV": 4.29, "share_near_the_defect": 0.46}}}, "top_over_its_two_ends_eV": {"r²SCAN": [1.46, 0.2]}, "top_over_the_lowest_form_eV": {"r²SCAN": 1.63}}, {"hop": 2, "between_forms": ["one that isn't listed", "one that isn't listed"], "atoms_that_move_A": [["O", 3.07]], "O_at_the_top": {"height_A": 1.25, "neighbours_A": {"Hf": [1.93]}, "next_atom_beyond_those_A": 2.42, "Voronoi_volume_A3": 15.3, "Bader_charge_e": -1.33}, "levels": {"r²SCAN": {"highest_filled": {"eV": 0.48, "share_near_the_defect": 0.88}, "lowest_empty": {"eV": 4.17, "share_near_the_defect": 0.67}}}, "top_over_the_lowest_form_eV": {"r²SCAN": 2.34}}, {"hop": 3, "between_forms": ["D", "F"], "atoms_that_move_A": [["O", 2.57], ["O", 1.0]], "O_at_the_top": {"height_A": 3.42, "neighbours_A": {"Hf": [1.92]}, "next_atom_beyond_those_A": 2.32, "Voronoi_volume_A3": 15.6, "Bader_charge_e": -1.32}, "levels": {"r²SCAN": {"highest_filled": {"eV": 0.18, "share_near_the_defect": 0.76}, "lowest_empty": {"eV": 4.36, "share_near_the_defect": 0.69}}, "HSE06": {"highest_filled": {"eV": 0.25, "share_near_the_defect": 0.8}, "lowest_empty": {"eV": 5.43, "share_near_the_defect": 0.71}}}, "top_over_its_two_ends_eV": {"r²SCAN": [1.43, 0.92]}, "top_over_the_lowest_form_eV": {"r²SCAN": 2.41}}], "lowest_route_along_[101]": {"hops_in_a_repeat": 22, "repeat_A": {"[101]": 3.22, "normal to [101]": 6.53}, "highest_hop": 3, "migration_barrier_eV": {"r²SCAN": 2.41, "HSE06": 2.46, "DD-PBE0": 2.44, "PBEsol": 2.26}}, "lowest_route_along_the_normal_to_[101]": {"hops_in_a_repeat": 22, "repeat_A": {"[101]": 3.22, "normal to [101]": 6.53}, "highest_hop": 3, "migration_barrier_eV": {"r²SCAN": 2.41, "HSE06": 2.46, "DD-PBE0": 2.44, "PBEsol": 2.26}}}], "result": {"in the perfect crystal": {"migration_barrier_eV": {"r²SCAN": 2.12, "HSE06": 2.11, "DD-PBE0": 2.09, "PBEsol": 2.06}}, "along [101]": {"migration_barrier_eV": {"r²SCAN": 2.41, "HSE06": 2.46, "DD-PBE0": 2.44, "PBEsol": 2.26}}, "along the normal to [101]": {"migration_barrier_eV": {"r²SCAN": 2.41, "HSE06": 2.46, "DD-PBE0": 2.44, "PBEsol": 2.26}}, "easiest_direction_less_the_perfect_crystal_eV": {"r²SCAN": 0.29, "HSE06": 0.35, "DD-PBE0": 0.35, "PBEsol": 0.2}, "agreement": "The methods agree on the sign. In r²SCAN, HSE06, DD-PBE0 and PBEsol the migration barrier is higher along the boundary. They span 0.15 eV, or 43% of the largest. A charged cell gives no segregation energy, so this doesn't say whether the boundary carries more or less than the crystal. A barrier can be higher only because the defect is bound.", "log10_rates": {"about": "The common logarithm of (kT/h) exp(−E/kT), per second, with that migration barrier as E. The prefactor is assumed, and entropies and correlation are left out, so it may be off by a few powers of ten. It's for a defect that is already there.", "at_400_C": {"easiest direction": {"r²SCAN": -4.9, "HSE06": -5.3, "DD-PBE0": -5.1, "PBEsol": -3.8, "spread": 1.5}, "perfect crystal": {"r²SCAN": -2.7, "HSE06": -2.7, "DD-PBE0": -2.5, "PBEsol": -2.3, "spread": 0.4}}, "at_1000_C": {"easiest direction": {"r²SCAN": 3.9, "HSE06": 3.7, "DD-PBE0": 3.8, "PBEsol": 4.5, "spread": 0.8}, "perfect crystal": {"r²SCAN": 5.0, "HSE06": 5.1, "DD-PBE0": 5.2, "PBEsol": 5.3, "spread": 0.3}}}}, "structures": {"of": "N in place of O, with one O vacancy, at the boundary, relaxed in r²SCAN", "cell_A": [[10.2331, -6.5272, 0.0], [9.9524, 6.5272, 0.0], [3.0351, 1.2752, 31.4417]], "boundary_at_z_A": 15.72, "symbols": "Hf Hf Hf Hf Hf Hf Hf Hf Hf Hf Hf Hf Hf Hf Hf O O O O O O O O O O O O O O O O O O O O O O O O O O O O O O O O O Hf Hf Hf Hf Hf Hf Hf Hf Hf Hf Hf Hf Hf Hf Hf Hf Hf Hf Hf Hf Hf Hf Hf Hf Hf Hf Hf Hf Hf Hf Hf Hf Hf Hf Hf Hf Hf Hf Hf Hf Hf Hf Hf Hf Hf Hf Hf Hf Hf Hf Hf Hf Hf Hf Hf Hf Hf Hf Hf Hf Hf Hf Hf Hf Hf Hf Hf Hf Hf Hf Hf Hf Hf Hf Hf Hf Hf Hf Hf Hf Hf Hf Hf Hf Hf Hf Hf Hf Hf Hf Hf Hf Hf Hf Hf Hf Hf Hf Hf Hf Hf Hf Hf Hf Hf O O O O O O O O O O O O O O O O O O O O O O O O O O O O O O O O O O O O O O O O O O O O O O O O O O O O O O O O O O O O O O O O O O O O O O O O O O O O O O O O O O O O O O O O O O O O O O O O O O O O O O O O O O O O O O O O O O O O O O O O O O O O O O O O O O O O O O O O O O O O O O O O O O O O O O O O O O O O O O O O O O O O O O O O O O O O O O O O O O O O O O O O O O O O O O O O O O O O O O O O O O O O O N", "lowest_form_A": [[6.44, 1.58, 0.52], [6.33, 5.41, 28.83], [8.05, 1.82, 29.11], [4.75, 2.41, 29.32], [9.6, 5.37, 29.49], [13.17, 1.58, 0.52], [13.06, 5.41, 28.83], [14.78, 1.82, 29.11], [11.48, 2.41, 29.32], [16.33, 5.37, 29.49], [19.9, 1.58, 0.52], [19.79, 5.41, 28.83], [21.51, 1.82, 29.11], [18.21, 2.41, 29.32], [23.06, 5.37, 29.49], [1.64, 0.7, 0.04], [6.51, 3.79, 0.26], [9.49, 5.94, 0.46], [11.15, 6.3, 28.29], [6.61, 3.23, 28.53], [6.54, 7.48, 28.91], [9.45, 7.44, 29.64], [9.53, 3.21, 29.77], [4.9, 4.57, 30.09], [7.65, 5.57, 30.31], [7.56, 2.6, 31.12], [8.37, 0.7, 0.04], [13.23, 3.79, 0.26], [16.22, 5.94, 0.46], [17.88, 6.3, 28.29], [13.34, 3.23, 28.53], [13.27, 7.48, 28.91], [16.18, 7.44, 29.64], [16.26, 3.21, 29.77], [11.63, 4.57, 30.09], [14.38, 5.57, 30.31], [14.29, 2.6, 31.12], [15.1, 0.7, 0.04], [19.96, 3.79, 0.26], [22.94, 5.94, 0.46], [24.6, 6.3, 28.29], [20.07, 3.23, 28.53], [20.0, 7.48, 28.91], [22.9, 7.44, 29.64], [22.98, 3.21, 29.77], [18.35, 4.57, 30.09], [21.11, 5.57, 30.31], [21.02, 2.6, 31.12], [4.77, 5.14, 0.73], [8.28, 4.45, 1.13], [3.26, 1.53, 1.25], [6.44, 5.66, 3.7], [8.22, 2.7, 3.97], [4.98, 2.06, 4.14], [3.24, 5.66, 4.4], [3.23, 3.24, 6.86], [4.98, 0.31, 7.11], [4.97, 6.18, 7.29], [6.72, 3.26, 7.55], [6.71, 0.82, 9.99], [4.98, 4.44, 10.26], [8.46, 3.8, 10.42], [3.5, 0.85, 10.72], [6.71, 4.97, 13.18], [8.4, 2.03, 13.23], [5.2, 1.33, 13.65], [3.54, 4.91, 13.9], [3.43, 2.32, 16.36], [8.23, 5.44, 16.53], [4.92, 6.01, 16.74], [6.67, 2.58, 17.04], [6.62, 4.83, 19.5], [8.34, 1.17, 19.6], [4.86, 1.9, 19.91], [9.84, 4.78, 20.12], [9.85, 7.18, 22.58], [4.87, 3.59, 22.86], [8.12, 4.24, 23.03], [6.36, 7.18, 23.27], [9.87, 3.04, 25.74], [8.12, 5.95, 25.96], [11.36, 6.62, 26.15], [6.37, 3.02, 26.4], [11.5, 5.14, 0.73], [15.01, 4.45, 1.13], [9.99, 1.53, 1.24], [13.16, 5.66, 3.7], [14.95, 2.7, 3.97], [11.71, 2.06, 4.14], [9.97, 5.67, 4.4], [9.96, 3.24, 6.85], [11.72, 0.31, 7.1], [11.7, 6.18, 7.3], [13.46, 3.25, 7.54], [13.45, 0.82, 10.01], [11.7, 4.43, 10.25], [15.19, 3.8, 10.42], [10.27, 0.83, 10.7], [13.39, 4.95, 13.14], [15.13, 2.05, 13.25], [11.91, 1.35, 13.7], [10.23, 4.93, 13.89], [10.02, 2.4, 16.36], [14.77, 5.24, 16.42], [11.59, 5.97, 16.77], [13.31, 2.39, 17.04], [13.33, 4.82, 19.46], [15.07, 1.21, 19.7], [11.57, 1.87, 19.9], [16.58, 4.78, 20.08], [16.6, 7.18, 22.55], [11.59, 3.59, 22.85], [14.85, 4.24, 23.0], [13.09, 7.17, 23.28], [16.59, 3.04, 25.74], [14.85, 5.94, 25.95], [18.09, 6.63, 26.15], [13.1, 3.03, 26.4], [18.22, 5.14, 0.73], [21.74, 4.44, 1.13], [16.72, 1.53, 1.24], [19.89, 5.66, 3.7], [21.68, 2.7, 3.98], [18.44, 2.06, 4.14], [16.69, 5.67, 4.4], [16.69, 3.24, 6.85], [18.45, 0.32, 7.11], [18.43, 6.18, 7.3], [20.19, 3.25, 7.55], [20.19, 0.84, 10.02], [18.44, 4.43, 10.26], [21.93, 3.76, 10.45], [16.98, 0.84, 10.69], [20.17, 4.94, 13.15], [21.88, 2.07, 13.41], [18.66, 1.37, 13.65], [16.97, 4.95, 13.86], [16.85, 2.43, 16.37], [21.78, 5.47, 16.57], [18.54, 5.89, 16.71], [20.15, 2.37, 16.97], [20.1, 4.76, 19.46], [21.82, 1.21, 19.73], [18.33, 1.89, 19.89], [23.32, 4.79, 20.14], [23.3, 7.19, 22.58], [18.32, 3.59, 22.84], [21.57, 4.24, 23.02], [19.8, 7.17, 23.25], [23.32, 3.04, 25.74], [21.57, 5.95, 25.96], [24.81, 6.63, 26.15], [19.82, 3.02, 26.4], [3.48, 3.58, 1.23], [6.7, 5.9, 1.58], [8.0, 2.43, 1.83], [5.22, 1.62, 2.15], [4.5, 5.58, 2.79], [8.44, 4.75, 3.17], [3.03, 1.32, 3.42], [6.28, 3.62, 3.83], [6.93, 1.17, 4.32], [3.47, 3.47, 4.72], [7.97, 6.56, 4.91], [5.16, 5.77, 5.3], [8.02, 3.14, 5.97], [5.21, 2.33, 6.34], [9.72, 5.44, 6.55], [3.04, 1.21, 6.99], [6.91, 5.29, 7.43], [6.96, 1.06, 7.87], [4.74, 4.17, 8.08], [8.66, 3.35, 8.44], [4.78, 0.73, 9.12], [5.21, 6.46, 9.5], [6.49, 3.03, 9.7], [9.76, 5.33, 10.1], [3.7, 2.88, 10.6], [6.93, 5.18, 11.01], [8.24, 1.75, 11.22], [5.46, 0.91, 11.63], [4.75, 4.9, 12.29], [8.67, 4.07, 12.59], [3.24, 0.62, 12.86], [6.49, 2.92, 13.27], [7.21, 0.53, 13.89], [3.64, 2.72, 14.19], [8.3, 5.83, 14.38], [5.44, 5.16, 14.78], [5.46, 1.75, 15.7], [8.05, 3.42, 15.8], [10.18, 4.59, 16.09], [6.74, 6.93, 16.2], [9.68, 6.86, 16.94], [6.36, 4.65, 17.36], [4.63, 2.54, 17.96], [8.56, 4.86, 18.51], [4.64, 5.71, 18.89], [6.84, 2.67, 19.2], [6.82, 6.88, 19.49], [2.9, 2.76, 20.12], [9.61, 6.97, 20.43], [5.1, 3.92, 20.67], [7.91, 4.75, 21.04], [11.79, 7.24, 21.7], [4.65, 1.57, 22.05], [10.09, 4.99, 22.27], [6.82, 2.7, 22.65], [6.16, 5.14, 23.2], [9.62, 2.83, 23.57], [8.34, 6.26, 23.79], [11.14, 7.11, 24.16], [5.08, 3.1, 24.83], [7.88, 3.93, 25.18], [6.59, 7.39, 25.42], [10.08, 5.08, 25.74], [9.39, 7.5, 26.34], [6.14, 5.21, 26.66], [8.34, 2.13, 26.97], [4.41, 2.98, 27.35], [8.37, 5.27, 27.89], [10.2, 3.58, 1.23], [13.43, 5.9, 1.58], [14.73, 2.43, 1.83], [11.95, 1.62, 2.14], [11.22, 5.58, 2.79], [15.17, 4.75, 3.18], [9.76, 1.32, 3.42], [13.0, 3.62, 3.83], [13.66, 1.17, 4.32], [10.2, 3.47, 4.72], [14.7, 6.56, 4.92], [11.89, 5.77, 5.3], [14.75, 3.14, 5.97], [11.94, 2.33, 6.34], [16.45, 5.44, 6.56], [9.77, 1.21, 7.0], [13.64, 5.29, 7.43], [13.69, 1.06, 7.86], [11.46, 4.16, 8.08], [15.39, 3.34, 8.44], [11.53, 0.71, 9.12], [11.93, 6.46, 9.5], [13.21, 3.02, 9.7], [16.48, 5.32, 10.1], [10.4, 2.87, 10.58], [13.64, 5.18, 11.0], [14.97, 1.74, 11.23], [12.2, 0.92, 11.63], [11.45, 4.84, 12.27], [15.4, 4.07, 12.57], [10.0, 0.59, 12.83], [13.21, 2.91, 13.2], [13.94, 0.56, 14.0], [10.11, 2.68, 14.19], [15.0, 5.79, 14.34], [12.15, 5.16, 14.73], [12.04, 2.22, 15.54], [14.77, 3.28, 15.8], [16.82, 4.88, 16.11], [13.42, 6.8, 16.23], [13.02, 4.52, 17.34], [15.27, 1.53, 17.54], [11.29, 2.49, 17.94], [15.28, 5.0, 18.41], [11.36, 5.7, 18.88], [13.54, 2.62, 19.18], [13.53, 6.86, 19.54], [9.6, 2.73, 20.04], [16.34, 6.97, 20.36], [11.8, 3.9, 20.64], [14.64, 4.7, 20.98], [18.52, 7.22, 21.64], [11.36, 1.58, 22.04], [16.81, 4.99, 22.23], [13.54, 2.7, 22.64], [12.9, 5.13, 23.17], [16.36, 2.84, 23.56], [15.08, 6.25, 23.77], [17.86, 7.11, 24.14], [11.8, 3.1, 24.82], [14.61, 3.93, 25.17], [13.33, 7.38, 25.42], [16.81, 5.08, 25.74], [16.12, 7.5, 26.33], [12.88, 5.21, 26.66], [15.07, 2.13, 26.96], [11.14, 2.98, 27.34], [15.1, 5.27, 27.88], [16.93, 3.58, 1.23], [20.16, 5.9, 1.58], [21.46, 2.43, 1.83], [18.68, 1.62, 2.14], [17.95, 5.58, 2.79], [21.9, 4.75, 3.18], [16.48, 1.32, 3.42], [19.73, 3.62, 3.84], [20.39, 1.17, 4.32], [16.93, 3.47, 4.72], [21.43, 6.56, 4.92], [18.62, 5.78, 5.3], [21.48, 3.14, 5.98], [18.68, 2.33, 6.34], [23.18, 5.43, 6.55], [16.5, 1.21, 6.98], [20.37, 5.29, 7.43], [20.42, 1.06, 7.86], [18.2, 4.16, 8.08], [22.13, 3.35, 8.46], [18.25, 0.72, 9.11], [18.67, 6.46, 9.51], [19.94, 3.02, 9.7], [23.22, 5.32, 10.13], [17.13, 2.88, 10.58], [20.41, 5.16, 11.01], [21.7, 1.75, 11.26], [18.9, 0.92, 11.61], [18.2, 4.88, 12.26], [22.18, 4.04, 12.63], [16.72, 0.63, 12.85], [19.94, 2.92, 13.16], [20.62, 0.52, 13.87], [16.85, 2.77, 14.21], [21.78, 5.77, 14.4], [18.89, 5.12, 14.72], [18.79, 2.22, 15.52], [21.61, 2.81, 15.48], [23.61, 4.53, 16.11], [20.31, 6.88, 16.22], [23.14, 6.86, 17.0], [19.98, 4.51, 17.26], [22.05, 1.54, 17.6], [18.1, 2.57, 17.92], [22.06, 4.84, 18.52], [18.12, 5.58, 18.82], [20.3, 2.6, 19.16], [20.26, 6.83, 19.45], [16.35, 2.77, 20.02], [23.06, 6.97, 20.43], [18.56, 3.88, 20.66], [21.36, 4.74, 21.03], [25.25, 7.25, 21.67], [18.09, 1.57, 22.04], [23.54, 5.0, 22.29], [20.27, 2.7, 22.65], [19.61, 5.13, 23.19], [23.09, 2.83, 23.57], [21.79, 6.26, 23.78], [24.6, 7.13, 24.16], [18.53, 3.09, 24.82], [21.34, 3.93, 25.18], [20.04, 7.39, 25.41], [23.53, 5.08, 25.74], [22.84, 7.51, 26.33], [19.6, 5.21, 26.66], [21.8, 2.13, 26.96], [17.87, 2.98, 27.34], [21.83, 5.27, 27.88], [8.27, 1.32, 17.36]], "top_of_the_easiest_route_A": [[6.44, 1.58, 0.52], [6.33, 5.41, 28.83], [8.05, 1.82, 29.11], [4.75, 2.41, 29.32], [9.6, 5.37, 29.49], [13.17, 1.58, 0.52], [13.06, 5.41, 28.83], [14.78, 1.82, 29.11], [11.48, 2.41, 29.32], [16.33, 5.37, 29.49], [19.9, 1.58, 0.52], [19.79, 5.41, 28.83], [21.51, 1.82, 29.11], [18.21, 2.41, 29.32], [23.06, 5.37, 29.49], [1.64, 0.7, 0.04], [6.51, 3.79, 0.26], [9.49, 5.94, 0.46], [11.15, 6.3, 28.29], [6.61, 3.23, 28.53], [6.54, 7.48, 28.91], [9.45, 7.44, 29.64], [9.53, 3.21, 29.77], [4.9, 4.57, 30.09], [7.65, 5.57, 30.31], [7.56, 2.6, 31.12], [8.37, 0.7, 0.04], [13.23, 3.79, 0.26], [16.22, 5.94, 0.46], [17.88, 6.3, 28.29], [13.34, 3.23, 28.53], [13.27, 7.48, 28.91], [16.18, 7.44, 29.64], [16.26, 3.21, 29.77], [11.63, 4.57, 30.09], [14.38, 5.57, 30.31], [14.29, 2.6, 31.12], [15.1, 0.7, 0.04], [19.96, 3.79, 0.26], [22.94, 5.94, 0.46], [24.6, 6.3, 28.29], [20.07, 3.23, 28.53], [20.0, 7.48, 28.91], [22.9, 7.44, 29.64], [22.98, 3.21, 29.77], [18.35, 4.57, 30.09], [21.11, 5.57, 30.31], [21.02, 2.6, 31.12], [4.76, 5.14, 0.74], [8.28, 4.45, 1.14], [3.26, 1.54, 1.25], [6.42, 5.66, 3.7], [8.22, 2.71, 3.98], [4.98, 2.06, 4.14], [3.23, 5.67, 4.4], [3.22, 3.25, 6.85], [4.98, 0.32, 7.1], [4.95, 6.19, 7.3], [6.71, 3.26, 7.55], [6.72, 0.85, 10.0], [4.95, 4.44, 10.25], [8.44, 3.78, 10.45], [3.51, 0.84, 10.67], [6.65, 4.95, 13.15], [8.39, 2.07, 13.39], [5.17, 1.36, 13.61], [3.49, 4.93, 13.87], [3.33, 2.4, 16.32], [8.25, 5.99, 16.47], [4.9, 5.92, 16.74], [6.66, 2.39, 16.9], [6.72, 4.63, 19.53], [8.22, 1.16, 19.61], [4.82, 1.84, 19.84], [9.93, 4.93, 20.22], [9.86, 7.21, 22.61], [4.88, 3.58, 22.86], [8.12, 4.25, 23.07], [6.39, 7.17, 23.27], [9.87, 3.04, 25.75], [8.12, 5.95, 25.98], [11.37, 6.62, 26.16], [6.37, 3.02, 26.4], [11.49, 5.14, 0.74], [15.01, 4.45, 1.14], [9.99, 1.54, 1.25], [13.16, 5.66, 3.7], [14.94, 2.71, 3.98], [11.7, 2.06, 4.15], [9.96, 5.67, 4.4], [9.95, 3.25, 6.86], [11.7, 0.33, 7.12], [11.69, 6.18, 7.29], [13.44, 3.26, 7.55], [13.41, 0.85, 10.01], [11.68, 4.45, 10.28], [15.18, 3.8, 10.43], [10.21, 0.86, 10.72], [13.4, 4.96, 13.15], [15.15, 2.04, 13.29], [11.91, 1.4, 13.68], [10.19, 4.95, 13.93], [10.12, 2.52, 16.35], [14.98, 5.41, 16.51], [11.72, 5.83, 16.71], [13.39, 2.35, 17.04], [13.36, 4.75, 19.45], [15.16, 1.12, 19.7], [11.75, 1.77, 19.9], [16.59, 4.71, 20.09], [16.58, 7.2, 22.55], [11.61, 3.55, 22.88], [14.86, 4.23, 23.0], [13.1, 7.17, 23.26], [16.61, 3.04, 25.73], [14.85, 5.94, 25.96], [18.09, 6.62, 26.14], [13.12, 3.02, 26.4], [18.22, 5.14, 0.74], [21.74, 4.45, 1.14], [16.72, 1.54, 1.25], [19.88, 5.66, 3.7], [21.67, 2.7, 3.97], [18.43, 2.07, 4.14], [16.69, 5.67, 4.4], [16.67, 3.25, 6.86], [18.43, 0.32, 7.09], [18.41, 6.19, 7.3], [20.17, 3.26, 7.54], [20.16, 0.83, 9.98], [18.42, 4.45, 10.25], [21.9, 3.82, 10.41], [16.95, 0.84, 10.68], [20.15, 4.99, 13.15], [21.83, 2.04, 13.22], [18.61, 1.38, 13.61], [16.96, 4.95, 13.85], [16.75, 2.47, 16.36], [21.67, 5.4, 16.52], [18.41, 6.03, 16.68], [20.04, 2.47, 17.1], [20.07, 4.85, 19.49], [21.8, 1.18, 19.66], [18.35, 1.79, 19.75], [23.33, 4.75, 20.08], [23.35, 7.16, 22.6], [18.33, 3.57, 22.8], [21.59, 4.25, 23.01], [19.81, 7.17, 23.25], [23.32, 3.04, 25.74], [21.58, 5.95, 25.96], [24.82, 6.62, 26.16], [19.83, 3.03, 26.39], [3.47, 3.58, 1.23], [6.69, 5.9, 1.58], [8.0, 2.43, 1.83], [5.22, 1.62, 2.14], [4.49, 5.58, 2.79], [8.44, 4.75, 3.17], [3.02, 1.32, 3.41], [6.27, 3.62, 3.83], [6.92, 1.18, 4.32], [3.46, 3.48, 4.71], [7.96, 6.56, 4.91], [5.15, 5.78, 5.3], [8.01, 3.16, 5.97], [5.2, 2.34, 6.33], [9.71, 5.44, 6.55], [3.03, 1.22, 6.97], [6.89, 5.3, 7.42], [6.96, 1.07, 7.86], [4.72, 4.18, 8.07], [8.65, 3.36, 8.45], [4.78, 0.74, 9.09], [5.18, 6.48, 9.49], [6.46, 3.03, 9.69], [9.74, 5.33, 10.13], [3.65, 2.89, 10.58], [6.91, 5.18, 10.99], [8.22, 1.76, 11.22], [5.42, 0.93, 11.58], [4.7, 4.91, 12.25], [8.64, 4.07, 12.62], [3.24, 0.61, 12.81], [6.43, 2.92, 13.13], [7.11, 0.5, 13.77], [3.36, 2.71, 14.17], [8.23, 5.86, 14.32], [5.4, 5.06, 14.74], [5.3, 2.21, 15.49], [8.11, 2.58, 15.42], [6.46, 6.98, 15.96], [9.08, 7.05, 17.92], [6.8, 4.69, 17.32], [8.57, 1.53, 17.59], [4.56, 2.62, 17.9], [4.7, 5.58, 18.83], [6.69, 2.5, 19.11], [6.85, 6.73, 19.5], [2.89, 2.73, 20.03], [9.65, 6.99, 20.48], [5.14, 3.86, 20.66], [7.9, 4.88, 21.14], [11.81, 7.22, 21.65], [4.64, 1.56, 22.03], [10.12, 4.98, 22.32], [6.81, 2.71, 22.68], [6.15, 5.13, 23.27], [9.64, 2.83, 23.58], [8.36, 6.27, 23.81], [11.16, 7.12, 24.16], [5.07, 3.08, 24.83], [7.89, 3.93, 25.2], [6.6, 7.39, 25.42], [10.09, 5.08, 25.74], [9.4, 7.51, 26.33], [6.15, 5.21, 26.66], [8.35, 2.12, 26.96], [4.41, 2.98, 27.34], [8.37, 5.26, 27.89], [10.2, 3.58, 1.23], [13.42, 5.9, 1.58], [14.73, 2.43, 1.83], [11.95, 1.62, 2.14], [11.22, 5.58, 2.79], [15.17, 4.75, 3.17], [9.75, 1.32, 3.42], [13.0, 3.62, 3.82], [13.65, 1.18, 4.32], [10.19, 3.48, 4.72], [14.7, 6.57, 4.91], [11.88, 5.77, 5.29], [14.73, 3.15, 5.97], [11.93, 2.34, 6.34], [16.44, 5.44, 6.55], [9.76, 1.22, 6.98], [13.63, 5.3, 7.42], [13.67, 1.07, 7.86], [11.45, 4.17, 8.08], [15.38, 3.36, 8.44], [11.49, 0.74, 9.12], [11.91, 6.46, 9.49], [13.2, 3.03, 9.7], [16.47, 5.34, 10.11], [10.39, 2.89, 10.59], [13.65, 5.18, 11.0], [14.94, 1.76, 11.24], [12.16, 0.94, 11.64], [11.46, 4.88, 12.29], [15.42, 4.06, 12.6], [9.96, 0.63, 12.86], [13.23, 2.92, 13.21], [13.93, 0.56, 13.95], [10.28, 2.79, 14.12], [14.99, 5.8, 14.38], [12.15, 5.17, 14.76], [12.07, 2.24, 15.58], [14.82, 3.21, 15.78], [16.91, 4.62, 16.04], [13.53, 6.87, 16.27], [16.41, 6.87, 16.93], [13.13, 4.52, 17.33], [15.31, 1.5, 17.62], [11.37, 2.46, 18.02], [15.3, 4.82, 18.5], [11.4, 5.65, 18.92], [13.62, 2.59, 19.22], [13.54, 6.82, 19.44], [8.84, 3.76, 19.14], [16.32, 6.92, 20.41], [11.66, 3.75, 20.62], [14.64, 4.68, 21.0], [18.53, 7.47, 21.62], [11.38, 1.54, 22.03], [16.83, 4.99, 22.23], [13.55, 2.68, 22.62], [12.9, 5.12, 23.15], [16.37, 2.83, 23.55], [15.07, 6.25, 23.76], [17.87, 7.08, 24.12], [11.82, 3.08, 24.83], [14.62, 3.92, 25.16], [13.34, 7.38, 25.41], [16.81, 5.08, 25.74], [16.12, 7.5, 26.32], [12.88, 5.2, 26.66], [15.08, 2.13, 26.96], [11.14, 2.98, 27.34], [15.1, 5.27, 27.88], [16.93, 3.58, 1.23], [20.15, 5.9, 1.58], [21.46, 2.43, 1.83], [18.68, 1.62, 2.14], [17.95, 5.58, 2.79], [21.9, 4.75, 3.17], [16.48, 1.32, 3.41], [19.72, 3.62, 3.82], [20.38, 1.18, 4.32], [16.92, 3.48, 4.71], [21.42, 6.57, 4.92], [18.61, 5.77, 5.3], [21.46, 3.16, 5.96], [18.66, 2.34, 6.33], [23.16, 5.45, 6.55], [16.48, 1.22, 6.98], [20.36, 5.3, 7.43], [20.41, 1.07, 7.85], [18.18, 4.17, 8.06], [22.11, 3.35, 8.43], [18.24, 0.72, 9.1], [18.65, 6.46, 9.49], [19.93, 3.04, 9.69], [23.19, 5.34, 10.08], [17.12, 2.88, 10.56], [20.37, 5.2, 11.0], [21.66, 1.76, 11.2], [18.9, 0.95, 11.6], [18.2, 4.84, 12.26], [22.1, 4.08, 12.57], [16.68, 0.62, 12.8], [19.92, 2.95, 13.3], [20.64, 0.56, 13.9], [16.99, 2.72, 14.19], [21.76, 5.82, 14.38], [18.88, 5.23, 14.74], [18.84, 1.7, 15.68], [21.5, 3.31, 15.9], [23.62, 4.57, 16.08], [20.24, 6.91, 16.23], [23.18, 6.83, 16.92], [19.8, 4.61, 17.35], [21.82, 1.34, 17.42], [17.98, 2.77, 17.94], [22.0, 4.94, 18.53], [18.08, 5.74, 18.9], [20.34, 2.68, 19.2], [20.2, 6.98, 19.6], [16.4, 2.67, 20.1], [23.14, 6.91, 20.4], [18.57, 3.87, 20.62], [21.39, 4.75, 21.02], [25.28, 7.19, 21.7], [18.12, 1.56, 22.03], [23.56, 4.98, 22.25], [20.3, 2.71, 22.66], [19.61, 5.15, 23.1], [23.09, 2.83, 23.56], [21.81, 6.26, 23.78], [24.6, 7.14, 24.17], [18.54, 3.11, 24.8], [21.34, 3.93, 25.17], [20.05, 7.38, 25.4], [23.54, 5.08, 25.73], [22.85, 7.5, 26.34], [19.6, 5.21, 26.66], [21.8, 2.13, 26.96], [17.87, 2.98, 27.33], [21.83, 5.27, 27.88], [9.96, 4.79, 16.16]]}, "run_times": ["search for forms and paths on the learned potential PET-MAD (359 atoms): 15,429 s on 16 vCPUs (AMD EPYC).", "r²SCAN relaxations of forms, paths and saddles in the DFT code, 54 runs (359 atoms): 33 to 169 s each on one H100.", "search for forms and paths on the learned potential PET-MAD, 12 runs (239 to 359 atoms): 4 to 6,741 s each on 8 vCPUs (AMD EPYC, Intel Xeon).", "r²SCAN single point, with a search for lower electronic states, in the DFT code, 17 runs (239 to 359 atoms): 26 to 70 s each on one H100.", "HSE06 stresses of the perfect crystal, for its lattice, in the DFT code (12 atoms): 42 s on 16 vCPUs (AMD EPYC).", "HSE06 single point, with a search for lower electronic states, in the DFT code, 5 runs (239 to 359 atoms): 86 to 214 s each on one H100.", "r²SCAN electronic permittivity of the perfect crystal (12 atoms): 29 s on 16 vCPUs (AMD EPYC).", "DD-PBE0 stresses of the perfect crystal, for its lattice, in the DFT code (12 atoms): 34 s on 16 vCPUs (AMD EPYC).", "DD-PBE0 single point, with a search for lower electronic states, in the DFT code, 5 runs (239 to 359 atoms): 101 to 258 s each on one H100.", "PBEsol stresses of the perfect crystal, for its lattice, in the DFT code (12 atoms): 10 s on 16 vCPUs (AMD EPYC).", "PBEsol single point, with a search for lower electronic states, in the DFT code, 6 runs (239 to 360 atoms): 17 to 40 s each on one H100.", "r²SCAN single point, with a search for lower electronic states, in the DFT code (360 atoms): 55 s on one H200.", "HSE06 single point, with a search for lower electronic states, in the DFT code, 2 runs (240 to 360 atoms): 86 to 177 s each on one H200.", "DD-PBE0 single point, with a search for lower electronic states, in the DFT code, 2 runs (240 to 360 atoms): 99 to 208 s each on one H200.", "r²SCAN band edges of the perfect crystal (12 atoms): 5 s on 16 vCPUs (AMD EPYC).", "HSE06 band edges of the perfect crystal (12 atoms): 14 s on 16 vCPUs (AMD EPYC).", "DD-PBE0 band edges of the perfect crystal (12 atoms): 16 s on 16 vCPUs (AMD EPYC).", "PBEsol band edges of the perfect crystal (12 atoms): 4 s on 16 vCPUs (AMD EPYC).", "r²SCAN relaxations of forms, paths and saddles in the DFT code, 35 runs (239 atoms): 142 to 1,446 s each on 16 vCPUs (AMD EPYC 9755, Intel Xeon 6975P-C, Intel Xeon Platinum 8375C, Intel Xeon Platinum 8488C).", "PBEsol single point, with a search for lower electronic states, in the DFT code (240 atoms): 21 s on one H200."]}